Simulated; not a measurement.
{"formula": "La6Bi2As3Te", "space_group": "C2/m", "property": "Bader charges", "method": {"name": "r²SCAN+rVV10, with Bader's analysis of the density", "program": "our DFT code", "known_error": "In our tests on over 100 crystals, our DFT code's and VASP's mean charges of an element differed by 0.01 e in the median, and by about 0.3 e at most, in perchlorates, where our DFT code's match a calculation with all the electrons."}, "notes": ["A Bader charge is not an oxidation state: in a salt it's usually smaller, and in an alloy it also counts how the atoms share the space.", "Our own script averages the atoms' charges, and gives any maximum of the density on a bond between two like atoms of a non-metal or metalloid to those atoms.", "Electrons between the atoms, as in an electride, count as an atom's unless the density has a maximum there.", "The values leave out spin–orbit coupling."], "values": {"mean_charges_e": {"La": 1.61, "Bi": -1.53, "As": -1.75, "Te": -1.33}, "mean_basin_volumes_Å3": {"La": 24.0, "Bi": 44.9, "As": 36.9, "Te": 42.8}}, "structure": {"cell": {"a": 19.683, "b": 4.483, "c": 9.046, "beta": 103.98}, "sites": [["La", "4i", 0.1627, 0, 0.0937], ["La", "4i", 0.1718, 0, 0.5728], ["La", "4i", 0.4954, 0, 0.7638], ["Bi", "4i", 0.3343, 0, 0.1685], ["As", "2a", 0, 0, 0], ["As", "4i", 0.3342, 0, 0.666], ["Te", "2c", 0, 0, 0.5]], "relaxed_in": "r²SCAN+rVV10", "starting_structure": "a calculated one from the Alexandria database"}, "ground_state": {"method": "r²SCAN+rVV10", "program": "our DFT code", "energy_above_hull_meV_per_atom": 12, "magnetic_order": "none"}, "run_times": {"this_property": ["Our DFT code, r²SCAN+rVV10 single point with Bader charges (12 atoms, 270 k-points): 32 s on 16 vCPUs (AMD EPYC)."]}}